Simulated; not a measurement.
{"property": "binding of a point defect to a dislocation", "host": "CdTe", "host_structure": "zinc-blende", "dislocation": "Frank partial of interstitial type", "burgers_vector": "1/3⟨111⟩, 3.79 Å long", "line": "⟨110⟩", "fault_plane": "{111}", "core": "Cd core", "form": "a bonding that the learned potential proposed", "defect": "interstitial H", "series": ["Interstitials at the Frank partial of interstitial type (Cd core) in CdTe, by defect", "Interstitial H at the dislocations of CdTe, by dislocation"], "definition": "The defect's energy in the perfect crystal less that at its best place found at the core, each over the same cell without it, so that a positive value means attraction. The defect is defined by the atoms added and removed, and may take any shape. The main value has the Fermi level 65% of the way up each method's own gap, which is about as near to the middle as the clean cores stay neutral in HSE06, and on each side the charge that HSE06 makes stable there, among those found. The cores' own bands keep their filling.", "cell": "A periodic cell of 624 atoms, 18.5 Å long along the line, has two straight dislocations of opposite sign, joined by a ribbon of extrinsic stacking fault. Each lies 24 Å from the nearest other, and the cell was strained to cancel its mean stress, except along the line. The two cores are chemically unlike, and can carry opposite charges, which shifts each one's electrostatic potential. One dislocation takes the defect.", "method": "Plane-wave PAW DFT in our DFT code, at 0 K, with no vibrations or spin–orbit coupling. Every run has a cutoff of 330 eV (the middle of its fade, and below the program's default for many elements), with our DFT code's larger frozen core for Cd and Te, and Gaussian smearing of 0.01 eV. r²SCAN relaxed the structures, at its own lattice. The values in HSE06 and a dielectric-dependent r²SCAN hybrid (13.3% exact exchange, which is 1/ε∞ in r²SCAN) are single points on those. Each supercell's energy follows our DFT code's search for lower electronic states, magnetic ones included. The reference is a perfect supercell of 576 atoms with the same length along the line. Forces are under 0.02 eV/Å, at the k-point (¼, ¼, ¼). Charged cells have Kumagai and Oba's correction, with r²SCAN's static permittivity (a mean of 10.7), and the two cells are aligned by the potential at the atoms farthest from the cores. A charge counts only where our own test finds its carriers bound to the defect, and not spread through the cell or along a core. A carrier that only a hybrid's own relaxation would trap is missed.", "search": "At the core the learned potential PET-MAD made 96 relaxations, from unlike hollows and other places and from random leaps. At each charge of the main search another learned potential relaxed 76 starts. DFT relaxed 28 structures: the lowest of those, and at other charges its own lowest and some with a bond opened. The perfect crystal was searched likewise, with 20 in DFT.", "known_errors": "This kind of calculation missed its small check against measurements. In Si, r²SCAN binds neutral O 44% and neutral B 90% more strongly than measured, and neutral Au 53% more weakly, though measurements average over sites. A weaker check of sites, mostly against images of nitride alloys, passed with 9 of 10: in eight cases in GaN, AlN and diamond (four from one experiment) r²SCAN puts the solute on the observed side of the core, as its size alone would, and in GaN it picks the dislocation that gathers more Al, but not the one that gathers more Mg. Binding energies in other hosts, and the charge levels, are unchecked. In 15 repeats, a cell with 1.8 times the atoms changed r²SCAN's binding by 0.025 eV (3%) on average, and by up to 0.08 eV (20%) for a charged dopant in GaAs. In 5, a longer line changed it by 0.016 eV (1%) on average. In 29 random cases, two searches from different seeds, one twice as wide and neither with exchanges of atoms, gave main values within 0.05 eV in 25. For a vacancy and an interstitial in SiC they differed by 0.6 and 0.7 eV (19 and 66%). In 6 cases the energy at some charge differed by over 0.1 eV, so the other charges and the levels are less sure. On 67 bindings in 14 semiconductors, r²SCAN in VASP differed by 0.024 eV (2%) on average, and at most by 0.18 eV (43%), for Cu in InP. That leaves out five in which VASP ended in another spin state, and those in which it gave no value. In 58 tests of r²SCAN, PBEsol and RPBE on small cells, these settings gave forces within 0.5% of those at 600 eV with the default cores.", "doubts": ["A charged defect's binding here includes the electrostatic potential of a charged line, which depends on the distance to the other core, and in a real crystal on its screening."], "charge": {"at_the_core": 1, "in_the_perfect_crystal": 1}, "binding_energy_eV": {"r²SCAN": 1.33, "HSE06": 1.31, "dielectric-dependent r²SCAN hybrid": 1.36}, "agreement": "All find attraction. They span 0.05 eV, or 4% of their mean size.", "by_charge": {"+3": {"r²SCAN at the core": "2 Cd at 1.82–1.93 Å, 0.0 μB, but not stable while the clean core is neutral, so the core itself may hold these carriers", "r²SCAN in the perfect crystal": "leaves holes in a band"}, "+2": {"r²SCAN at the core": "2 Cd at 1.84–1.91 Å, 1.0 μB, but not stable while the clean core is neutral, so the core itself may hold these carriers", "r²SCAN in the perfect crystal": "leaves holes in a band"}, "+1": {"r²SCAN at the core": "2 Cd at 1.83–1.90 Å, 0.0 μB", "r²SCAN in the perfect crystal": "1 Te at 1.67 Å, 0.0 μB", "binding_eV": {"r²SCAN": 1.33, "HSE06": 1.31}}, "0": {"r²SCAN at the core": "2 Cd at 1.84–1.86 Å, 1.0 μB, but not stable while the clean core is neutral, so the core itself may hold these carriers", "r²SCAN in the perfect crystal": "1 Cd at 1.95 Å, 1.0 μB, and metastable, as freeing carriers to a band gains 0.38 eV"}, "−1": {"r²SCAN at the core": "2 Cd at 1.85–1.87 Å, 0.0 μB, but not stable while the clean core is neutral, so the core itself may hold these carriers", "r²SCAN in the perfect crystal": "2 Cd at 1.95–1.96 Å, 0.0 μB"}, "−2": {"r²SCAN at the core": "not calculated", "r²SCAN in the perfect crystal": "leaves electrons in a band"}, "−3": {"r²SCAN at the core": "changes the other dislocation's bonds, probably by passing carriers to it", "r²SCAN in the perfect crystal": "leaves electrons in a band"}}, "charge_levels": {"about": "Transitions between the charges that count, in eV above the perfect crystal's valence edge, so with no shallow, hydrogen-like ones. HSE06 has only the charges that r²SCAN makes stable, or nearly so, in or near its gap, at the core or in the crystal. The core's are given only within the window in which the clean core stays neutral, as judged by the clean array's bands and by opening or forming a bond to trap two carriers, with like trials of one.", "r²SCAN": {"crystal's_gap": 1.17, "in_the_perfect_crystal": {"+1/−1": 1.01}, "window": [0.67, 1.15], "at_the_core": "none found", "binding_eV_with_the_Fermi_level_at_the_window's_ends": [1.33, 1.06]}, "HSE06": {"crystal's_gap": 1.52, "in_the_perfect_crystal": {"+1/−1": 1.34}, "window": [0.93, 1.49], "at_the_core": "none found", "binding_eV_with_the_Fermi_level_at_the_window's_ends": [1.31, 1.01]}}, "by_place": {"about": "r²SCAN's binding at each unlike place that it relaxed, with the charge +1 there and in the perfect crystal.", "columns": ["x from the core's middle (Å)", "y", "the clean site's volume (% over the crystal's)", "nearest atoms", "binding (eV)"], "rows": [[0.3, 0.5, -3.4, "2 Cd at 1.83–1.90 Å", 1.33], [-3.8, 0.3, 3.2, "2 Cd at 1.82–1.88 Å", 0.79], [-3.9, 0.3, 3.2, "2 Cd at 1.84–1.87 Å", 0.75], [0.4, 0.4, -3.4, "2 Cd at 1.85–1.87 Å", 0.68], [1.3, -2.3, -3.4, "1 Te at 1.67 Å", 0.42]]}, "structures_in_r²SCAN": {"about": "Of the main states. Atoms are given in Å from the guest, with z along the line, and at the core y normal to {111}. The crystal's nearest neighbours are 2.84 Å apart. An interstitial's clean site is the six nearest atoms of the clean cell. A Löwdin charge depends on its basis, and suits only a comparison of the two places.", "clean_core": {"period_ang": 4.64, "in_9.27_ang_of_line": {"rings_of_3_4_5_or_7_atoms": {"5": 2, "7": 4}, "atoms_without_their_four_usual_neighbours": {"Cd bonded to 1 Cd and 2 Te": 4}}, "shortest_and_longest_bonds_ang": {"Cd–Te": [2.79, 2.97], "Cd–Cd": [2.66, 2.66]}, "least_and_greatest_bond_angle_deg": [76, 154]}, "at_the_core": {"ang_from_the_core's_middle": 0.6, "side": "level with its middle", "clean_site's_Voronoi_volume_percent_over_the_crystal's": -3.4, "electron's_potential_energy_at_the_clean_site_over_the_far_atoms'_eV": 0.14, "nearest_atoms": "2 Cd at 1.83–1.90 Å", "host_atoms_that_moved_over_0.3_bonds": 1, "Lowdin_charge_e": -0.55, "moment_added_to_the_cell_muB": 0.0, "charge_correction_eV": 0.06, "atoms": ["H 0.00 0.00 0.00", "Cd -0.21 -1.68 -0.70", "Cd 0.74 0.55 1.67", "Te -2.24 -2.34 1.53", "Te 0.37 3.30 1.47", "Te 3.49 0.09 1.41", "Cd -0.21 -1.60 3.48", "Cd -3.61 -0.93 -0.91", "Cd -1.15 3.63 -0.88", "Te 2.03 -3.31 -0.97", "Te -3.52 2.00 -0.85", "Te -2.00 -2.08 -3.00", "Te 0.35 3.15 -3.23", "Te 3.20 0.12 -3.23", "Cd 3.50 -2.70 1.36", "Cd 0.67 0.69 -4.55", "Cd 0.79 0.70 4.66", "Cd 4.61 1.03 -0.99"]}, "in_the_perfect_crystal": {"nearest_atoms": "1 Te at 1.67 Å", "host_atoms_that_moved_over_0.3_bonds": 0, "Lowdin_charge_e": -0.06, "moment_added_to_the_cell_muB": 0.0, "charge_correction_eV": 0.06, "atoms": ["H 0.00 0.00 0.00", "Te 0.01 1.67 -0.01", "Cd 0.01 -2.35 -0.02", "Cd -1.43 2.28 2.47", "Cd -1.43 2.28 -2.50", "Cd 2.89 2.27 -0.02", "Te -2.75 -2.58 -0.02", "Te 1.39 -2.58 2.37", "Te 1.39 -2.58 -2.40", "Te 0.02 1.24 4.64", "Te -4.03 1.24 2.30", "Te -4.03 1.24 -2.34", "Te 4.04 1.23 2.32", "Te 0.02 1.23 -4.67", "Te 4.04 1.23 -2.36", "Cd -0.03 -1.60 4.66", "Cd -4.02 -1.60 2.36", "Cd 4.09 -1.60 2.29", "Cd -4.03 -1.60 -2.39", "Cd -0.03 -1.61 -4.69", "Cd 4.09 -1.60 -2.32"]}}, "run_times": ["r²SCAN relaxation of the host alone in the dipole's cell, with a search for lower electronic states, in our DFT code (624 atoms): 90 s on one H100.", "a search of a defect's sites and shapes, with the learned potential PET-MAD, 2 runs (576 to 624 atoms): 201 to 523 s each on 16 vCPUs (AMD EPYC, Intel Xeon).", "r²SCAN relaxation of the defect in the dipole's cell, with a search for lower electronic states, in our DFT code, 28 runs (625 atoms): 97 to 606 s each on one H100.", "relaxations with a learned potential, and not DFT, 13 runs (577 to 625 atoms): 17 to 60 s each on one shared H100.", "r²SCAN relaxation of the host after the guest has left, in the dipole's cell, with a search for lower electronic states, in our DFT code, 9 runs (624 atoms): 124 to 174 s each on one H100.", "HSE06 single point of the defect in the dipole's cell, with a search for lower electronic states, in our DFT code, 3 runs (625 atoms): 214 to 221 s each on one H100.", "HSE06 single point of the host alone in the dipole's cell, with a search for lower electronic states, in our DFT code (624 atoms): 216 s on one H100.", "r²SCAN relaxation of carriers that the clean core traps, in the dipole's cell, with a search for lower electronic states, in our DFT code, 7 runs (624 atoms): 167 to 563 s each on one H100.", "HSE06 single point of carriers that the clean core traps, in the dipole's cell, with a search for lower electronic states, in our DFT code, 2 runs (624 atoms): 215 to 216 s each on one H100.", "dielectric-dependent r²SCAN hybrid single point of the defect in the dipole's cell, with a search for lower electronic states, in our DFT code (625 atoms): 321 s on one H100.", "dielectric-dependent r²SCAN hybrid single point of the host alone in the dipole's cell, with a search for lower electronic states, in our DFT code (624 atoms): 301 s on one H100.", "r²SCAN relaxation of the host alone in the perfect supercell, with a search for lower electronic states, in our DFT code (576 atoms): 61 s on one H100.", "r²SCAN relaxation of the defect in the perfect supercell, with a search for lower electronic states, in our DFT code, 20 runs (577 atoms): 69 to 176 s each on one H100.", "HSE06 single point of the defect in the perfect supercell, with a search for lower electronic states, in our DFT code, 2 runs (577 atoms): 178 to 185 s each on one H100.", "HSE06 single point of the host alone in the perfect supercell, with a search for lower electronic states, in our DFT code (576 atoms): 135 s on one H200.", "dielectric-dependent r²SCAN hybrid single point of the defect in the perfect supercell, with a search for lower electronic states, in our DFT code (577 atoms): 253 s on one H100.", "dielectric-dependent r²SCAN hybrid single point of the host alone in the perfect supercell, with a search for lower electronic states, in our DFT code (576 atoms): 201 s on one H200."]}